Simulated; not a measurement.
{"formula": "Zr2NbIn", "space_group": "P4/mmm", "property": "Bader charges", "method": {"name": "r²SCAN, with Bader's analysis of the density", "program": "our DFT code", "known_error": "In our tests on over 100 crystals, our DFT code's and VASP's mean charges of an element differed by 0.01 e in the median, and by about 0.3 e at most, in perchlorates, where our DFT code's match a calculation with all the electrons."}, "notes": ["A Bader charge is not an oxidation state: in a salt it's usually smaller, and in an alloy it also counts how the atoms share the space.", "Our own script averages the atoms' charges, and gives any maximum of the density on a bond between two like atoms of a non-metal or metalloid to those atoms.", "Electrons between the atoms, as in an electride, count as an atom's unless the density has a maximum there.", "The remaining notes are on the crystal's structure and ground state.", "r²SCAN can give a metal moments that are too large, or that the real one lacks, and can choose the wrong order."], "structure": {"cell": {"a": 4.576, "c": 4.029}, "sites": [["Zr", "2e", 0, 0.5, 0.5], ["Nb", "1a", 0, 0, 0], ["In", "1c", 0.5, 0.5, 0]], "relaxed_in": "r²SCAN", "starting_structure": "a calculated one from the Alexandria database"}, "values": {"mean_charges_e": {"Zr": 0.86, "Nb": -0.48, "In": -1.24}, "mean_basin_volumes_Å3": {"Zr": 17.6, "Nb": 23.3, "In": 25.8}}, "ground_state": {"method": "r²SCAN", "program": "our DFT code", "energy_above_hull_meV_per_atom": 70, "magnetic_order": "antiferromagnetic"}, "run_times": {"this_property": ["Our DFT code, r²SCAN single point with Bader charges (8 atoms, 1,458 k-points, spin-polarised): 2.2 min on 16 vCPUs (Intel Xeon)."]}}